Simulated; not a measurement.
{"formula": "LiAsF6·H2O", "space_group": "Imma", "property": "large polarons", "method": {"name": "r²SCAN, by Fröhlich's model and Feynman's solution of it, from the band masses, the Born charges and the vibrations at Γ", "program": "dft", "known_error": "In our tests on six simple semiconductors and halides, the electrons' coupling lay within 20% of the value that follows from measurements in five (listed by Devreese, arXiv:cond-mat/0004497) and was half of it in CuCl (whose measured phonon we took from memory), and holes, edges of d or f bands and compounds of Pb, Bi or Po weren't tested."}, "notes": ["Spin–orbit coupling is left out. Where an edge is made of the levels of As, other than s levels, it can change that carrier's mass severalfold, and the other values change with the mass.", "Masses are in electron masses, at the polar phonons' energy from each band edge, and α is the Fröhlich coupling. The model leaves out short-range forces, which can trap a carrier whatever its α.", "The remaining notes are on the crystal's structure and ground state.", "The gap of a halide in r²SCAN is typically 25 to 35% too narrow, by our tests."], "caution": "Some of these results are doubtful; see the notes after them.", "values": {"electron_frohlich_coupling": 4.6, "electron_polaron_binding_meV": 290, "electron_polaron_mass_m_e": 3.1, "hole_frohlich_coupling": 13.7, "hole_polaron_binding_meV": null, "hole_polaron_mass_m_e": null, "mean_longitudinal_polar_phonon_meV": 59}, "structure": {"cell": {"a": 7.406, "b": 10.491, "c": 6.129}, "sites": [["Li", "4c", 0.25, 0.25, 0.25], ["H", "8h", 0, 0.1766, 0.5143], ["As", "4a", 0, 0, 0], ["O", "4e", 0, 0.25, 0.4181], ["F", "8h", 0, 0.0293, 0.7221], ["F", "16j", 0.1663, 0.1157, 0.035]], "relaxed_in": "r²SCAN", "starting_structure": "a calculated one from the Materials Project"}, "ground_state": {"method": "r²SCAN", "program": "dft", "energy_above_hull_meV_per_atom": 0, "magnetic_order": "none"}, "notes_on_the_results": {"notes": ["ε∞ is 1.96 and ε₀ is 4.67, and 1/ε∞ − 1/ε₀, as a mean over directions, is 0.295. The longitudinal polar modes that screen most lie between 28 and 93 meV. One mean stands for them only roughly.", "Electrons, at Γ: the conductivity mass is 0.97, and α uses ⟨√m⟩² = 0.97. Summed over the polar modes, α is 4.60, and with a mean phonon of 59 meV the length √(ħ/2mω) is 8.2 Å. The polaron is bound by 290 meV, and its mass is 3.1.", "Holes, at Γ: the conductivity mass is 6.0, and α uses ⟨√m⟩² = 8.7. Summed over the polar modes, α is 13.71, and with a mean phonon of 58 meV the length √(ħ/2mω) is 2.8 Å. The polaron is bound by 1310 meV, and its mass is 16000. With the band's anisotropy, the coupling is taken to add to the polaron's mass as α = 19.86 would in a round band. By direction and band, the masses run from about 2.4 to 31 or more, so one mass stands for them only roughly. The polaron's binding and mass count as no value, since so strongly coupled a carrier may well trap itself and hop, which a large polaron's model doesn't describe."]}, "run_times": {"this_property": ["r²SCAN DFPT Γ-point phonons, permittivity and Born charges with their ground state (22 atoms, 45 k-points, further k-points of its own for the field's response): 41 s on 16 vCPUs (Intel Xeon).", "r²SCAN single point with band energies (22 atoms, 45 k-points, bands at 56 k-points): 6 s on 16 vCPUs (Intel Xeon).", "Together these used 13 vCPU-minutes."]}}